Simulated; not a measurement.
{"material": "amorphous Si₃₅Ge₂₉Se₃₆", "family": "infrared chalcogenide glasses", "design": {"base": "Ge", "second": "Se", "second_percent": 36, "third": "Si", "third_percent": 35, "fourth": null, "fourth_percent": 0}, "nominal_atomic_percent": {"Ge": 29.0, "Se": 36.0, "Si": 35.0}, "method": "One cell of this glass, which learned potentials quenched from the melt and DFT then relaxed. One cell's values scatter about the glass's. The melts were cooled under a load, which was chosen to bring six trial glasses near their measured densities. So fast a quench leaves more disorder than a real glass has, and the composition may really crystallise or unmix. VASP then calculated the cells in r²SCAN+rVV10 at one k-point, without spin. A cell counts as relaxed if no force is over 0.15 eV/Å. A learned potential proposes how the ions follow a strain or a field, and directions in which it slides are pinned. That can leave one cell's modulus a fifth too high. The moduli are Voigt's averages, an upper bound. Neighbours are counted within 0.4 Å of the sum of their covalent radii but not across four-membered rings, and their means are over the atoms. The mean bond length averages each kind of bond's median. The formation energy is from the elements' crystals and molecules, whose runs had their own cutoff and k-meshes, with no correction. The electrons' responses are plain r²SCAN's. The spectrum is of independent electrons on a finer mesh, with the empty bands raised by HSE06's shift. Tauc's line is fitted where α is 100,000 to 400,000 per cm. The index is at 1550 nm, from that spectrum alone. The index leaves out the defects' absorption, below the Tauc gap or under 0.25 eV in r²SCAN. A nearly gapless cell's index can be a fifth from the others'.", "check_against_measurements": {"summary": "Against measurements on chalcogenide films and glasses, this method's mean error, and its root-mean-square error in a change, were: density 3% low and 4% (32 cases, and 1 with no value); Young's modulus 14% low and 20% (32 cases); index 7% high and 11% (18 cases); dielectric constant κ 4% high and 24% (8 cases, and 2 with no value); Tauc gap 22% low and 29% (27 cases). Over amorphous materials of all sorts, they were 1% high and 2% for 50 bond lengths, and 1% high and 13% for 53 coordination numbers. Between like materials the Tauc gap did no better than predicting no change. There were too few cases to judge dielectric constant κ. No formation energy or thermal conductivity was compared.", "properties": {"density": {"bar": "met", "least_change_taken_as_resolved": "10%"}, "Young's modulus": {"bar": "missed, with an error in a change of 20%, against a bar of 13% and 44% for predicting no change", "least_change_taken_as_resolved": "22%"}, "refractive index": {"bar": "missed, with an error in a change of 11%, against a bar of 3.5% and 22% for predicting no change", "least_change_taken_as_resolved": "13%"}, "mean bond length": {"bar": "missed, with an error in a change of 2.7% among films, against a bar of 2% and 22% for predicting no change", "least_change_taken_as_resolved": "4%"}, "mean coordination number": {"bar": "missed, with an error in a change of 13% (15% among films), against a bar of 10% and 69% for predicting no change", "least_change_taken_as_resolved": "17%"}}, "failed": {"Tauc gap, between like materials": "an error in a change of 29%, against a bar of 9% and 24% for predicting no change"}}, "atoms_in_the_cell": {"Ge": 29, "Se": 36, "Si": 35}, "density_g_per_cm3": 3.962, "youngs_modulus_gpa": 51.64, "mean_coordination": 3.26, "mean_bond_length_angstrom": 2.384, "formation_energy_ev_per_atom": -0.075, "static_dielectric_constant": 13.182, "refractive_index": 3.273, "tauc_gap_ev": 1.208, "bulk_modulus_gpa": 34.08, "shear_modulus_gpa": 20.698, "electronic_dielectric_constant": 10.055, "hse06_gap_between_levels_at_gamma_ev": 0.852, "failures": [], "structure_from_the_learned_potential": {"cubic_cell_side_angstrom": 13.554, "positions_angstrom": {"Ge": [[10.443, 7.067, 5.238], [7.797, 6.394, 11.845], [3.865, 12.0, 3.687], [1.69, 2.219, 2.782], [6.433, 9.473, 13.527], [7.186, 4.108, 11.052], [5.87, 4.473, 7.496], [13.415, 7.683, 6.631], [11.924, 4.049, 2.985], [4.433, 12.257, 7.309], [6.604, 11.203, 11.651], [1.423, 8.622, 9.611], [2.52, 6.464, 9.792], [7.286, 0.798, 8.862], [0.461, 6.373, 4.54], [7.277, 4.589, 3.457], [4.82, 0.422, 9.025], [8.554, 12.48, 10.149], [4.389, 10.036, 8.255], [6.099, 7.54, 10.438], [0.736, 12.48, 8.796], [7.605, 3.283, 8.759], [1.882, 9.161, 7.294], [7.164, 6.959, 2.765], [9.536, 12.753, 4.916], [6.477, 13.466, 6.646], [9.039, 9.831, 2.482], [2.562, 10.058, 11.22], [11.899, 2.574, 13.293]], "Se": [[12.054, 6.632, 3.078], [9.891, 3.756, 8.228], [11.419, 1.652, 11.147], [2.624, 11.928, 1.64], [12.635, 10.935, 3.343], [10.052, 6.433, 11.098], [11.484, 9.199, 6.413], [0.308, 13.251, 13.142], [1.033, 9.555, 13.05], [10.489, 11.79, 12.796], [9.336, 3.473, 4.289], [13.279, 0.91, 3.117], [1.657, 3.013, 11.581], [8.692, 7.317, 7.674], [3.779, 4.403, 4.366], [2.381, 12.393, 10.557], [1.057, 4.29, 1.724], [6.524, 3.694, 1.357], [8.615, 10.815, 8.34], [1.619, 9.021, 3.29], [13.434, 5.985, 12.42], [11.47, 13.052, 6.275], [5.505, 13.031, 12.807], [2.924, 5.754, 7.511], [0.025, 4.083, 5.406], [12.654, 8.233, 10.051], [12.209, 11.88, 9.816], [3.909, 2.394, 7.928], [3.633, 1.649, 1.574], [0.528, 1.206, 8.04], [9.915, 8.49, 0.677], [10.279, 4.157, 0.579], [4.823, 3.882, 11.141], [13.101, 4.427, 8.925], [8.027, 2.128, 12.031], [3.723, 6.414, 13.392]], "Si": [[6.923, 9.641, 5.361], [10.071, 5.949, 8.859], [7.839, 7.565, 0.445], [4.377, 8.452, 0.705], [12.528, 11.161, 5.597], [12.334, 6.565, 8.505], [12.404, 0.656, 1.056], [1.064, 11.296, 6.68], [2.706, 12.676, 5.745], [2.005, 3.027, 4.974], [6.482, 6.803, 8.145], [6.551, 13.034, 1.316], [5.057, 0.388, 2.934], [0.902, 4.964, 10.633], [4.893, 7.857, 2.894], [7.906, 11.582, 6.326], [10.477, 11.588, 3.022], [8.554, 0.709, 1.673], [6.294, 1.382, 4.734], [5.514, 8.476, 6.849], [0.288, 3.896, 13.154], [5.843, 3.683, 5.198], [3.395, 7.64, 6.229], [8.419, 2.735, 0.595], [2.311, 1.339, 6.589], [4.381, 6.119, 11.212], [12.063, 13.1, 11.725], [8.522, 8.307, 4.207], [10.45, 12.987, 1.197], [6.885, 10.772, 1.908], [2.836, 7.165, 3.986], [2.473, 9.713, 1.246], [4.971, 9.767, 10.56], [8.54, 1.254, 3.97], [5.425, 10.093, 3.63]]}}, "structure_relaxed_by_dft": {"cubic_cell_side_angstrom": 13.547, "positions_angstrom": {"Ge": [[10.559, 7.034, 5.053], [7.734, 6.342, 11.806], [3.898, 11.975, 3.76], [1.714, 2.172, 2.748], [6.378, 9.406, 0.006], [7.134, 4.063, 10.993], [5.938, 4.28, 7.406], [13.447, 7.798, 6.665], [12.204, 4.125, 2.957], [4.471, 12.514, 7.674], [6.667, 11.081, 11.645], [1.28, 8.671, 9.607], [2.409, 6.529, 9.809], [7.107, 0.707, 8.836], [0.489, 6.482, 4.544], [7.267, 4.517, 3.424], [4.608, 0.691, 9.58], [8.513, 12.506, 10.053], [4.458, 10.14, 8.298], [6.019, 7.491, 10.437], [0.859, 12.546, 8.839], [7.636, 3.124, 8.759], [2.119, 9.4, 7.458], [7.146, 6.881, 2.759], [9.569, 12.736, 4.855], [6.47, 13.397, 6.599], [9.06, 9.801, 2.435], [2.481, 9.96, 11.303], [11.834, 2.59, 13.297]], "Se": [[12.126, 6.742, 2.946], [9.939, 3.555, 8.298], [11.387, 1.66, 11.13], [2.621, 11.914, 1.709], [12.696, 10.94, 3.336], [9.959, 6.455, 10.963], [11.408, 9.21, 6.352], [0.338, 13.292, 13.122], [0.944, 9.455, 13.144], [10.539, 11.745, 12.739], [9.312, 3.435, 4.258], [13.236, 0.958, 3.103], [1.597, 3.087, 11.564], [8.492, 6.903, 7.431], [3.771, 4.43, 4.314], [2.453, 12.332, 10.652], [1.118, 4.31, 1.714], [6.497, 3.663, 1.302], [8.708, 10.83, 8.27], [1.729, 9.14, 3.479], [13.291, 6.012, 12.43], [11.498, 13.078, 6.233], [5.47, 12.902, 12.778], [2.841, 5.846, 7.519], [0.012, 4.064, 5.322], [12.491, 8.228, 9.953], [12.303, 11.922, 9.791], [3.963, 2.649, 8.029], [3.644, 1.614, 1.52], [0.805, 1.319, 8.146], [9.867, 8.486, 0.569], [10.17, 4.159, 0.486], [4.748, 3.878, 11.114], [13.029, 4.425, 8.883], [7.876, 2.033, 11.988], [3.72, 6.357, 13.461]], "Si": [[6.984, 9.59, 5.373], [9.982, 5.798, 8.774], [7.802, 7.497, 0.439], [4.31, 8.431, 0.745], [12.543, 11.157, 5.609], [12.207, 6.552, 8.363], [12.377, 0.666, 1.027], [1.092, 11.39, 6.711], [2.863, 12.694, 5.887], [2.032, 3.024, 4.931], [6.3, 6.683, 8.144], [6.557, 12.987, 1.262], [5.056, 0.339, 2.885], [0.785, 5.023, 10.61], [4.894, 7.86, 2.92], [7.938, 11.562, 6.256], [10.526, 11.549, 2.978], [8.557, 0.676, 1.599], [6.287, 1.291, 4.679], [5.525, 8.514, 6.885], [0.224, 3.935, 13.149], [5.806, 3.576, 5.097], [3.373, 7.732, 6.29], [8.387, 2.695, 0.514], [2.508, 1.416, 6.587], [4.274, 6.118, 11.238], [12.086, 13.118, 11.704], [8.545, 8.256, 4.146], [10.451, 12.937, 1.145], [6.896, 10.755, 1.903], [2.875, 7.19, 4.074], [2.416, 9.695, 1.316], [4.933, 9.721, 10.606], [8.528, 1.237, 3.897], [5.477, 10.089, 3.656]]}}, "run_times": ["melt and quench on a learned NEP in LAMMPS, and an anneal on PET-MAD-S 1.6, 6 runs (100 atoms): 1,094 to 1,544 s each on 4 vCPUs (AMD EPYC, Intel Xeon).", "r²SCAN+rVV10 relaxation in VASP, 6 runs (100 atoms): 377 to 606 s each on 16 vCPUs (AMD EPYC, Intel Xeon).", "r²SCAN response to a field in VASP, 4 runs (100 atoms): 836 to 1,603 s each on 16 vCPUs (AMD EPYC, Intel Xeon).", "r²SCAN+rVV10 force constants in VASP, 4 runs (100 atoms): 348 to 495 s each on 16 vCPUs (AMD EPYC).", "r²SCAN+rVV10 elastic constants in VASP, 6 runs (100 atoms): 544 to 857 s each on 16 vCPUs (AMD EPYC, Intel Xeon).", "HSE06 levels in VASP, 4 runs (100 atoms): 97 to 169 s each on 16 vCPUs (AMD EPYC, Intel Xeon).", "r²SCAN optical spectrum in VASP, 4 runs (100 atoms): 295 to 584 s each on 16 vCPUs (AMD EPYC, Intel Xeon)."]}